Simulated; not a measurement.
{"formula": "C7H14N4O5S", "space_group": "P1", "property": "spin–orbit splittings at the band edges", "method": {"name": "r²SCAN with spin–orbit coupling", "program": "dft", "known_error": "In our tests on 11 semiconductors with no atom heavier than tellurium, r²SCAN's split-off energies were typically 5% under the measured ones (in Carrier and Wei, arXiv:cond-mat/0403409), while its gaps are usually too narrow, and its spin splittings have had only one test against measurement (Sakano et al., arXiv:1205.3005)."}, "notes": ["The bands, and so the gap, were made self-consistent with spin–orbit coupling, with no atom moved.", "Coordinates of k are in the reciprocal axes of the conventional cell.", "The remaining notes are on the crystal's structure and ground state.", "In a crystal of molecules, the gap in r²SCAN+rVV10 was typically 35 to 45% narrower than by G₀W₀ in our tests."], "values": {"r²SCAN_gap_without_the_coupling_eV": 4.02, "r²SCAN_gap_with_the_coupling_eV": 4.01, "valence_top_at": "zone-boundary point k = (0, 0, 0.5)", "conduction_bottom_at": "zone-boundary point k = (0, 0.5, 0)", "valence_spin_splitting_meV": 0, "valence_spin_splitting_coefficient_α_eV_Å": "under 0.05", "conduction_spin_splitting_meV": 0, "conduction_spin_splitting_coefficient_α_eV_Å": "under 0.05"}, "structure": {"cell": {"a": 4.76, "b": 5.269, "c": 10.508, "alpha": 101.94, "beta": 92.39, "gamma": 89.27}, "sites": [["C", "1a", 0, 0, 0], ["C", "1a", 0.0091, 0.9647, 0.2392], ["C", "1a", 0.1944, 0.1923, 0.2931], ["C", "1a", 0.493, 0.4402, 0.4336], ["C", "1a", 0.8118, 0.0533, 0.8874], ["C", "1a", 0.8287, 0.9901, 0.1186], ["C", "1a", 0.9757, 0.0722, 0.7691], ["H", "1a", 0.0937, 0.8937, 0.7351], ["H", "1a", 0.0848, 0.4397, 0.8372], ["H", "1a", 0.1439, 0.7929, 0.212], ["H", "1a", 0.154, 0.1563, 0.0264], ["H", "1a", 0.2434, 0.2035, 0.5943], ["H", "1a", 0.3208, 0.7633, 1.004], ["H", "1a", 0.4458, 0.9695, 0.517], ["H", "1a", 0.4898, 0.287, 0.8803], ["H", "1a", 0.5779, 0.6627, 0.2953], ["H", "1a", 0.6611, 0.8932, 0.8577], ["H", "1a", 0.6988, 0.1642, 0.1408], ["H", "1a", 0.7339, 0.6211, 0.0421], ["H", "1a", 0.827, 0.1022, 0.6912], ["H", "1a", 0.9407, 0.925, 0.416], ["O", "1a", 0.1375, 0.7578, 0.9569], ["O", "1a", 0.1753, 0.2788, 0.7946], ["O", "1a", 0.6396, 0.7752, 0.0909], ["O", "1a", 0.6669, 0.2908, 0.9327], ["O", "1a", 0.8241, 0.9254, 0.3363], ["N", "1a", 0.2698, 0.0792, 0.5067], ["N", "1a", 0.2798, 0.368, 0.2326], ["N", "1a", 0.3171, 0.2301, 0.4158], ["N", "1a", 0.4617, 0.5181, 0.3198], ["S", "1a", 0.6906, 0.5651, 0.5661]], "relaxed_in": "r²SCAN+rVV10", "starting_structure": "a measured one from the Crystallography Open Database"}, "ground_state": {"method": "r²SCAN+rVV10", "program": "dft", "energy_above_hull_meV_per_atom": 248, "magnetic_order": "none"}, "notes_on_the_results": {"notes": ["Without the coupling, neither edge is a threefold level that lies clear of the other bands, so no split-off energy is given.", "Spins at the valence edge: the band's two branches lie within 1 meV of each other. Near the zone-boundary point k = (0, 0, 0.5) they have no splitting that is linear in k, or one with a coefficient under 0.05 eV Å. The fit gives about 0.032, which is too small to be resolved here.", "Spins at the conduction edge: the band's two branches lie within 1 meV of each other. Near the zone-boundary point k = (0, 0.5, 0) they have no splitting that is linear in k, or one with a coefficient under 0.05 eV Å."]}, "run_times": {"this_property": ["r²SCAN single point, 2 runs (31 atoms): 8 s (40 k-points) and 10 s (144 k-points) on 16 vCPUs.", "r²SCAN single point with band energies, 2 runs (31 atoms, 40 k-points): 6 s (bands at 45 k-points) and 18 s (bands at 139 k-points) on 16 vCPUs.", "r²SCAN+SOC single point with band energies (31 atoms, 40 k-points, with a search for the band edges over many further k-points): 45 s on 16 vCPUs (Intel Xeon).", "Together these used 23 vCPU-minutes."]}}